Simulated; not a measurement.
{"formula": "Ba2MgRe2N6", "space_group": "R-3m", "property": "orbital make-up of the electronic states", "method": {"name": "r²SCAN, with Löwdin's projections of the states", "program": "our DFT code", "known_error": "In our tests on 61 crystals, our DFT code and VASP agreed within 0.05 eV on a centre and 1 point on a share nine times in ten, but another choice of orbitals often changes a share by 10 to 60% of itself, and typically moves a centre by 0.1 eV, or by 0.3 for an early metal's d and 0.7 for a metal's p."}, "notes": ["Our DFT code projects the states on free atoms' orbitals, made orthogonal by Löwdin's method, and our own script averages over energy, so counts and shares are approximate.", "A shell's centre is the mean energy of the middle 80% of its filled states, over all its element's atoms, and its marks are the means around their 10% and 90% points. Its count includes its share of the bonds, so a formally empty shell has one too.", "What a shell has below the lowest energy that is counted, as in the 2s bands of N, O and F, is left out, so its count can be short.", "Energies are from the valence-band top, and states are counted down to −12 eV, or −17 for Ba 5p. A shell may have gaps between its marks, so its centre is a mean and needn't be a level. Weight in a distant band can pull a mark far out, and the centre too.", "The shares of the highest filled and the lowest empty state are means over any states that are degenerate with them. Those within 0.3 eV can differ, since a flatter band nearby can outweigh that state.", "The rest of the states lies in shells that aren't named, such as most elements' outer s, or in no orbital, as between the atoms. Most metals' empty p shells aren't projected on, so their neighbours' counts and shares take in part of that weight.", "The empty d shell of Ba is projected on for the shares, and not for the counts.", "The d shell of Ba is wide enough to take in part of the neighbours' states, so its weight in the filled states can be too high.", "These states are calculated without spin–orbit coupling, which would split Ba 5p and Re 5d.", "The remaining notes are on the crystal's structure and ground state.", "The gap in r²SCAN is typically 20 to 30% too narrow, by our tests."], "structure": {"cell": {"a": 6.04, "c": 18.353}, "sites": [["Ba", "6c", 0, 0, 0.2393], ["Mg", "3a", 0, 0, 0], ["Re", "6c", 0, 0, 0.4284], ["N", "18h", 0.1641, 0.8359, 0.5954]], "relaxed_in": "r²SCAN", "starting_structure": "a calculated one from the Alexandria database"}, "values": {"filled_shells": {"Ba 5p": {"electrons_per_atom": 6.0, "centre_eV": -12.36, "lower_mark_eV": -13.0, "upper_mark_eV": -12.0}, "Re 5d": {"electrons_per_atom": 4.6, "centre_eV": -3.94, "lower_mark_eV": -4.8, "upper_mark_eV": -2.7}, "N 2p": {"electrons_per_atom": 4.2, "centre_eV": -2.39, "lower_mark_eV": -4.6, "upper_mark_eV": -0.6}}, "shares_within_0.3_eV_of_the_valence_band_top_percent": {"N 2p": 94, "Ba 5d": 3, "the rest": 3}, "shares_within_0.3_eV_of_the_conduction_band_bottom_percent": {"N 2p": 43, "Re 5d": 39, "Ba 5d": 11, "the rest": 6}, "shares_of_the_highest_filled_state_percent": {"N 2p": 98, "the rest": 2}, "shares_of_the_lowest_empty_state_percent": {"N 2p": 42, "Re 5d": 40, "Ba 5d": 13, "the rest": 6}}, "ground_state": {"method": "r²SCAN", "program": "our DFT code", "energy_above_hull_meV_per_atom": 33, "magnetic_order": "none"}, "notes_on_the_results": {"notes": ["The highest energy at which Ba 5p holds most of the states is −11.90 eV, and the next band begins 6.60 eV above that."]}, "run_times": {"this_property": ["Our DFT code, r²SCAN single point with density of states, 2 runs (11 atoms, 5×5×5 k-mesh, 11×11×11 k-mesh for the density of states): 17 to 18 s each on 16 vCPUs (Intel Xeon).", "Of these, the runs added for the analysis of the shells (methods run: r²SCAN) used 4.8 vCPU-minutes.", "Of these, the runs added for the analysis of the band edges (methods run: r²SCAN) used 4.5 vCPU-minutes.", "A calculation may also rest on runs that weren't added for it."]}}